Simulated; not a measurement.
{"formula": "GaAsO4", "space_group": "P3_121", "property": "the elastic constants, and the bulk, shear and Young's moduli", "method": {"name": "small strains, starting from the crystal as relaxed in AM05", "program": "VASP 6.6.1", "run_in": "AM05", "as_run": ["VASP strained the relaxed crystal, in AM05."], "by_quantity": ["bulk modulus: AM05, Hill's mean"], "in_general": "The cell is strained slightly along each independent direction, its atoms are relaxed, and the elastic constants are read from the stresses, in the ground state's own method and magnetic order. The moduli are Hill's means for a dense polycrystal at 0 K. They say how a perfect crystal gives at first, and nothing of when it yields or breaks. Our DFT code, VASP or ABINIT gives the forces and stresses, and our own scripts fit the constants to them. Outside our DFT code they also relax the atoms, and they correct VASP's stress for its cutoff."}, "notes": ["VASP strained the relaxed crystal, in AM05."], "values": {"bulk_modulus_in_GPa": 33, "shear_modulus_in_GPa": 23, "Young's_modulus_in_GPa": 55}, "structure": {"cell": {"a": 5.076, "c": 11.517}, "sites": [["Ga", "3a", 0.4554, 0, "1/3"], ["As", "3b", 0.4556, 0, "5/6"], ["O", "6c", 0.0876, 0.6897, 0.2822], ["O", "6c", 0.1129, 0.7106, 0.7934]], "relaxed_in": "AM05", "starting_structure": "a measured one from the Crystallography Open Database"}, "notes_on_the_results": {"notes": ["Elastic constants in GPa (atoms relaxed under strains of about 1%, x along a and y in the plane of a and b): C₁₁ = 51.3, C₁₂ = 16.5, C₁₃ = 20.8, C₃₃ = 84.1, C₄₄ = 28.6, C₁₄ = 1.4.", "A polycrystal, by Hill's mean: bulk modulus 32.7 GPa, shear modulus 22.7 GPa, Young's modulus 55.3 GPa, Poisson's ratio 0.22."]}, "run_times": {"this_calculation": ["The learned potential PET-OMat, finite-difference Hessian to precondition DFT's relaxation, 5 runs (18 atoms): 12 to 14 s each on 4 vCPUs (Intel Xeon), summing to 66 s.", "VASP, AM05 relaxation in a fixed cell for the elastic constants, 5 runs (18 atoms, 72 k-points): from 55 s (2 steps) to 8.9 min (6 steps) on 32 vCPUs (Intel Xeon), summing to 30 min.", "Together these used 16 vCPU-hours."]}}